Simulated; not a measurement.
{"formula": "Ba2SnSb2", "space_group": "Cmc2_1", "property": "spontaneous polarisation and its reversal", "method": {"name": "r²SCAN+rVV10, with a search for a non-polar structure from which the Berry phase could be followed, at 0 K", "program": "The DFT code, with our own scripts for that search", "known_error": "In our tests on eight crystals a second program repeated the reference's energy within about 4 meV per atom, but those references all had sound paths to their crystals, and lay less than 200 meV per atom above them."}, "notes": ["The reference was relaxed with its symmetry held, and is given with its own axes, origin and order of sites.", "The search went on to far references, which take a large shear, or a shift of over 1.2 Å for some atom or 0.56 Å as a root mean square.", "Of two far references that were found, DFT was given only the one that a learned potential, PET-OMat, chose after relaxing each itself. No value here is the potential's.", "References were sought only in the crystal's primitive cell. An antipolar order that needs a larger cell wasn't tried, and could lie far lower, even below the crystal.", "Spin–orbit coupling, which the path leaves out, may narrow the gap along it, and if it closes the gap the polarisation doesn't hold."], "caution": "Some of these results are doubtful; see the notes after them.", "values": {"spontaneous_polarisation_μC_per_cm2": null, "switching_barrier_upper_bound_meV_per_atom": null, "polar_well_depth_upper_bound_meV_per_atom": null, "ideal_switching_field_upper_bound_MV_per_cm": null, "reference_energy_above_the_crystal_meV_per_atom": 106, "reference_structure": {"space_group": "Cmcm", "cell": {"a": 4.562, "b": 22.813, "c": 7.207}, "sites": [["Ba", "4a", 0, 0, 0], ["Ba", "4c", 0, 0.1937, 0.25], ["Sn", "4c", 0, 0.3903, 0.25], ["Sb", "4c", 0, 0.584, 0.25], ["Sb", "4c", 0, 0.8118, 0.25]]}}, "structure": {"cell": {"a": 4.597, "b": 22.332, "c": 7.39}, "sites": [["Ba", "4a", 0, 0.033, 0], ["Ba", "4a", 0, 0.1961, 0.3163], ["Sn", "4a", 0, 0.3924, 0.2031], ["Sb", "4a", 0, 0.1843, 0.7979], ["Sb", "4a", 0, 0.4197, 0.8265]], "relaxed_in": "r²SCAN+rVV10", "starting_structure": "a calculated one from the Alexandria database"}, "ground_state": {"method": "r²SCAN+rVV10", "program": "dft", "energy_above_hull_meV_per_atom": 3, "magnetic_order": "none"}, "notes_on_the_results": {"notes": ["Those differ slightly, which adds to the error of any difference between the runs, and can by itself fail a check.", "No firm polarisation or barrier is given. The reference is a non-polar structure halfway to the reversed crystal, but it has no gap, or one under 0.15 eV, in r²SCAN+rVV10 (whose gaps are usually too narrow). Followed across the little gap that is left, its path gives a polarisation of 32.7 μC/cm² along −c and a barrier of 112 meV per atom, which are too unsure to be given as values. Each atom is taken straight to a nearby place of its kind in the reversed copy, so routes on which a group turns far, and most on which layers slide, aren't tried.", "With no firm path to it, a reference this high says little of how firmly the crystal is polar, and no depth is given for the polar well.", "A far one, in space group Pnnm, lies 206 meV per atom above the crystal. It gives no polarisation, since it has no gap, or one under 0.15 eV, in r²SCAN+rVV10 (whose gaps are usually too narrow).", "The remaining notes are on the crystal's structure and ground state.", "In r²SCAN+rVV10, a gap as narrow as this crystal's is often half the real one, or less."]}, "run_times": {"this_property": ["r²SCAN+rVV10 relaxation, 7 runs (10 atoms): from 10 s (60 k-points, 7 steps) to 62 s (60 k-points, 19 steps) on 16 vCPUs (Intel Xeon), summing to 3.8 min.", "r²SCAN+rVV10 single point with band energies, 5 runs (10 atoms, 120 k-points): from 15 s (bands at 29 k-points) to 22 s (bands at 123 k-points) on 16 vCPUs (Intel Xeon), summing to 90 s.", "r²SCAN+rVV10 single point with band energies (10 atoms, 120 k-points, bands at 8 k-points): 31 s on 4 vCPUs (Intel Xeon).", "r²SCAN+rVV10 single point with Berry-phase polarisation, 2 runs (10 atoms, 144 k-points): 2.1 to 2.8 min each on 4 vCPUs (Intel Xeon).", "r²SCAN+rVV10 single point with Berry-phase polarisation, 4 runs (10 atoms, 144 k-points): 40 to 41 s each on 4 vCPUs (Intel Xeon), summing to 2.7 min.", "The learned potential PET-OMat, screening of polarisation-switching paths (10 atoms, 2 paths): 15 s on 4 vCPUs (AMD EPYC).", "Together these used 2.0 vCPU-hours."]}}